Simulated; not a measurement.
{"material": "NiBi₂ on Si(001)", "family": "metallic compounds on silicon and germanium", "design": {"semiconductor": "Si", "face": "(001)", "contact": "NiBi2"}, "name": "NiBi₂ on Si(001)", "semiconductor": "Si", "semiconductor_face": "(001)", "contact": "NiBi2", "contact_structure": "relaxed from COD 4003075", "contact_space_group": "C2/m", "spin": "none, so any magnetic order is left out", "terminating_element": null, "segregated_element": null, "method": "Periodic cells of alternating semiconductor and contact, each with two interfaces and its own orientation of the contact, which takes the strain. The learned potential PET-MAD chose each cell's endings and arrangement. Our DFT code then relaxed all but the semiconductor's middle in r²SCAN (PAW, 480 eV). A barrier joins r²SCAN's Fermi level to the bulk's HSE06 band edges through the electrostatic potential in that middle, with spin–orbit coupling in the valence edge. It and the interface energy are means of the cell's two interfaces. The interface energy is against the bulk semiconductor and the strained contact, whose strain energy is the learned potential's, at the chemical potentials given, which are in the middle of any range that is left free, and against the pure element for any added atoms. That with no reservoir has each cell at the potentials that favour it least, of those that the two crystals allow. A relaxation has settled once its forces are under 0.12 eV/Å and the next step promises under 0.03 eV, or once they are under 0.35 eV/Å and two steps have gained under 0.03 eV.", "check_against_measurements": {"summary": "This method failed its comparison with measurements on such contacts. Against published barriers of 12 compound contacts on Si and Ge, half of them sputtered nitrides and most with one reading, it was 0.30 eV off (root mean square). The difference between two contacts was 0.36 eV off, which is worse than the 0.26 eV of predicting none, and had the right sign in only 7 of 18 pairs that differ by 0.2 eV or more. Three of the nitrides, including the worst miss, had an amorphous layer at the interface, which the calculation lacks, but it fails without them too. SiGe and interface energies are unchecked. So these values are this method's, and aren't known to be a real contact's.", "properties": {}}, "notes": ["every interface is clean and at 0 K; the search lets the outer 3 to 4 Å of each crystal mix, which for a reactive metal can take up most or all of the contact, as that may be only 11 Å thick", "the search is short and can miss the lowest arrangement, and the barriers have no image lowering or band bending", "the k-mesh is shifted to leave out the zone's centre, so states at a band's very edge aren't sampled; a negative barrier means that the Fermi level lies in the band, and its size is rough", "VASP supplied the band edges' small steps from the k-mesh to the true extrema, and the spin–orbit shift"], "caution": "Some of these results are doubtful; see the notes after them.", "electron_barrier_eV": 0.52, "hole_barrier_eV": 0.6, "hse06_band_gap_eV": 1.12, "interface_energy_J_per_m2": -0.03, "interface_energy_with_no_reservoir_J_per_m2": -0.03, "values_are": "means over the cells", "cells_without_a_result": 0, "barrier_standard_error_eV": 0.14, "barrier_standard_error_is": "from the 0.14 eV by which such a contact's cells usually scatter", "chemical_potentials_against_the_elements_eV": {"Si": 0.0, "Ni": 0.02, "Bi": 0.02}, "cells": [{"contact_face": "(100)", "contact_strains_percent": [3.8, -5.3], "area_angstrom2": 88.8, "formula": "Bi32Ni27Si102", "electron_barrier_eV": 0.52, "hole_barrier_eV": 0.6, "interface_energy_J_per_m2": -0.03, "rough_electron_barriers_at_the_semiconductors_upper_and_lower_faces_from_the_field_in_its_middle_eV": [0.59, 0.44], "depth_of_the_deepest_atom_whose_bonding_differs_from_the_bulks_angstrom": 4.1, "k_mesh": [4, 2, 1], "largest_force_eV_per_angstrom": 0.057, "relaxation_settled": true, "thickest_mixed_layer_angstrom": 1.4, "contact_atoms": 59, "contact_atoms_over_3.6_angstrom_from_the_semiconductors": 24, "structure_from_the_learned_potential": {"lattice_angstrom": [[7.693, 0.0, 0.0], [0.0, 11.539, 0.0], [1.971, 1.261, 37.409]], "species": ["Bi", "Bi", "Bi", "Bi", "Bi", "Bi", "Bi", "Bi", "Ni", "Ni", "Ni", "Si", "Si", "Si", "Si", "Si", "Si", "Ni", "Ni", "Ni", "Ni", "Ni", "Ni", "Si", "Si", "Si", "Si", "Si", "Si", "Si", "Si", "Si", "Si", "Si", "Si", "Si", "Si", "Si", "Si", "Si", "Si", "Si", "Si", "Si", "Si", "Si", "Si", "Si", "Si", "Si", "Si", "Si", "Si", "Si", "Si", "Si", "Si", "Si", "Si", "Si", "Si", "Si", "Si", "Si", "Si", "Si", "Si", "Si", "Si", "Si", "Si", "Si", "Si", "Si", "Si", "Si", "Si", "Si", "Si", "Si", "Si", "Si", "Si", "Si", "Si", "Si", "Si", "Si", "Si", "Si", "Si", "Si", "Si", "Si", "Si", "Si", "Si", "Si", "Si", "Si", "Si", "Si", "Si", "Si", "Si", "Si", "Si", "Si", "Si", "Si", "Si", "Si", "Si", "Ni", "Ni", "Si", "Si", "Ni", "Ni", "Ni", "Ni", "Si", "Ni", "Si", "Ni", "Ni", "Si", "Si", "Ni", "Bi", "Bi", "Bi", "Bi", "Bi", "Bi", "Bi", "Bi", "Bi", "Bi", "Bi", "Bi", "Bi", "Bi", "Bi", "Bi", "Ni", "Ni", "Ni", "Ni", "Ni", "Ni", "Ni", "Ni", "Bi", "Bi", "Bi", "Bi", "Bi", "Bi", "Bi", "Bi"], "cartesian_positions_angstrom": [[3.845, 11.421, -14.894], [7.694, 11.165, -14.605], [5.796, 2.355, -14.242], [1.902, 2.354, -14.246], [1.894, 8.588, -13.57], [5.796, 8.588, -13.571], [5.383, 5.448, -13.626], [2.312, 5.446, -13.634], [7.694, 1.412, -12.558], [3.846, 1.445, -12.535], [3.847, 10.373, -12.459], [1.907, 0.107, -12.099], [5.788, 0.107, -12.099], [3.846, 3.616, -11.643], [7.693, 3.583, -11.557], [7.694, 8.22, -11.452], [3.847, 8.206, -11.362], [5.781, 2.216, -11.097], [1.911, 2.216, -11.096], [1.91, 9.553, -11.073], [5.784, 9.552, -11.074], [5.767, 4.785, -11.08], [1.927, 4.786, -11.084], [7.694, 5.993, -10.542], [3.848, 5.971, -10.455], [7.694, 1.259, -10.151], [3.848, 1.276, -10.144], [7.695, 10.394, -10.111], [3.85, 10.405, -10.025], [5.796, 5.742, -8.973], [1.903, 5.741, -8.974], [1.924, 1.931, -8.812], [5.773, 1.931, -8.812], [5.794, 9.649, -8.771], [1.908, 9.649, -8.772], [5.775, 7.652, -7.549], [1.92, 7.652, -7.548], [5.778, 3.878, -7.506], [1.918, 3.878, -7.505], [1.924, 0.027, -7.425], [5.777, 0.028, -7.425], [3.85, 0.006, -6.09], [3.848, 3.854, -6.135], [3.848, 7.679, -6.158], [0.003, 0.008, -6.085], [0.001, 3.852, -6.126], [0.0, 7.681, -6.153], [3.846, 1.923, -4.76], [3.846, 5.77, -4.76], [3.846, 9.616, -4.76], [0.0, 1.923, -4.76], [0.0, 5.77, -4.76], [0.0, 9.616, -4.76], [5.77, 9.616, -3.4], [5.77, 1.923, -3.4], [5.77, 5.77, -3.4], [1.923, 9.616, -3.4], [1.923, 1.923, -3.4], [1.923, 5.77, -3.4], [5.77, 11.539, -2.04], [5.77, 3.846, -2.04], [5.77, 7.693, -2.04], [1.923, 11.539, -2.04], [1.923, 3.846, -2.04], [1.923, 7.693, -2.04], [0.0, 7.693, -0.68], [0.0, 0.0, -0.68], [0.0, 3.846, -0.68], [3.846, 7.693, -0.68], [3.846, 0.0, -0.68], [3.846, 3.846, -0.68], [0.0, 9.616, 0.68], [0.0, 1.923, 0.68], [0.0, 5.77, 0.68], [3.846, 9.616, 0.68], [3.846, 1.923, 0.68], [3.846, 5.77, 0.68], [1.923, 5.77, 2.04], [1.923, 9.616, 2.04], [1.923, 1.923, 2.04], [5.77, 5.77, 2.04], [5.77, 9.616, 2.04], [5.77, 1.923, 2.04], [1.923, 7.693, 3.4], [1.923, 11.539, 3.4], [1.923, 3.846, 3.4], [5.77, 7.693, 3.4], [5.77, 11.539, 3.4], [5.77, 3.846, 3.4], [3.846, 3.846, 4.76], [3.846, 7.693, 4.76], [3.846, 0.0, 4.76], [0.0, 3.846, 4.76], [0.0, 7.693, 4.76], [0.0, 0.0, 4.76], [3.859, 5.749, 6.131], [3.866, 9.621, 6.119], [3.81, 1.932, 6.139], [7.685, 5.744, 6.124], [7.671, 9.628, 6.112], [7.723, 1.931, 6.14], [1.921, 5.605, 7.43], [5.778, 5.789, 7.493], [1.918, 9.688, 7.412], [5.766, 2.024, 7.427], [5.773, 9.795, 7.508], [1.92, 1.838, 7.564], [1.883, 7.695, 8.578], [5.765, 0.255, 8.933], [1.934, 11.434, 8.983], [5.846, 7.867, 8.846], [5.762, 3.734, 9.046], [1.908, 3.569, 9.167], [5.752, 5.858, 9.814], [1.92, 5.715, 9.699], [3.808, 6.972, 9.948], [0.026, 6.86, 10.117], [7.653, -0.001, 10.239], [3.893, -0.007, 10.254], [3.829, 4.339, 10.215], [5.774, 9.828, 10.002], [7.602, 2.169, 10.424], [7.689, 4.335, 10.242], [3.873, 2.173, 10.474], [1.918, 10.291, 11.033], [1.904, 7.867, 10.93], [-0.017, 9.208, 11.058], [3.862, 9.219, 11.074], [5.737, 3.206, 11.363], [5.765, 0.381, 12.142], [1.916, 0.973, 12.25], [5.518, 5.768, 12.402], [2.208, 5.532, 12.339], [5.792, 8.89, 13.173], [7.628, 3.489, 13.249], [1.955, 9.005, 13.388], [4.287, 2.908, 13.694], [3.842, 11.192, 15.94], [3.884, 5.493, 16.018], [0.054, 11.222, 15.941], [0.011, 5.536, 16.026], [1.948, 8.374, 16.864], [1.942, 2.618, 16.748], [5.797, 8.447, 16.785], [5.803, 2.55, 16.774], [1.951, -0.038, 17.816], [1.949, 5.763, 17.877], [5.791, -0.065, 17.81], [5.79, 5.801, 17.862], [3.869, 9.677, 18.148], [3.879, 3.867, 18.097], [0.024, 9.688, 18.135], [0.021, 3.89, 18.088], [3.869, 1.178, 19.187], [3.874, 6.981, 19.291], [0.032, 1.158, 19.203], [0.019, 6.987, 19.291], [1.946, 9.934, 19.99], [1.945, 4.132, 19.948], [5.793, 9.913, 20.0], [5.799, 4.177, 19.942]]}, "structure_relaxed_in_r2scan": {"lattice_angstrom": [[7.693, 0.0, 0.0], [0.0, 11.539, 0.0], [1.947, 1.438, 37.33]], "species": ["Bi", "Bi", "Bi", "Bi", "Bi", "Bi", "Bi", "Bi", "Ni", "Ni", "Ni", "Si", "Si", "Si", "Si", "Si", "Si", "Ni", "Ni", "Ni", "Ni", "Ni", "Ni", "Si", "Si", "Si", "Si", "Si", "Si", "Si", "Si", "Si", "Si", "Si", "Si", "Si", "Si", "Si", "Si", "Si", "Si", "Si", "Si", "Si", "Si", "Si", "Si", "Si", "Si", "Si", "Si", "Si", "Si", "Si", "Si", "Si", "Si", "Si", "Si", "Si", "Si", "Si", "Si", "Si", "Si", "Si", "Si", "Si", "Si", "Si", "Si", "Si", "Si", "Si", "Si", "Si", "Si", "Si", "Si", "Si", "Si", "Si", "Si", "Si", "Si", "Si", "Si", "Si", "Si", "Si", "Si", "Si", "Si", "Si", "Si", "Si", "Si", "Si", "Si", "Si", "Si", "Si", "Si", "Si", "Si", "Si", "Si", "Si", "Si", "Si", "Si", "Si", "Si", "Ni", "Ni", "Si", "Si", "Ni", "Ni", "Ni", "Ni", "Si", "Ni", "Si", "Ni", "Ni", "Si", "Si", "Ni", "Bi", "Bi", "Bi", "Bi", "Bi", "Bi", "Bi", "Bi", "Bi", "Bi", "Bi", "Bi", "Bi", "Bi", "Bi", "Bi", "Ni", "Ni", "Ni", "Ni", "Ni", "Ni", "Ni", "Ni", "Bi", "Bi", "Bi", "Bi", "Bi", "Bi", "Bi", "Bi"], "cartesian_positions_angstrom": [[3.852, 11.534, -14.862], [7.688, 11.35, -14.632], [5.8, 2.475, -14.209], [1.892, 2.467, -14.209], [1.844, 8.692, -13.644], [5.848, 8.686, -13.643], [5.42, 5.592, -13.626], [2.265, 5.596, -13.625], [7.692, 1.458, -12.526], [3.846, 1.48, -12.518], [3.846, 10.398, -12.498], [1.905, 0.14, -12.039], [5.787, 0.139, -12.038], [3.846, 3.548, -11.478], [7.692, 3.554, -11.457], [7.693, 8.252, -11.554], [3.847, 8.255, -11.474], [5.769, 2.228, -11.024], [1.922, 2.229, -11.024], [1.906, 9.573, -11.1], [5.786, 9.573, -11.099], [5.762, 4.816, -11.12], [1.93, 4.816, -11.119], [7.693, 6.028, -10.627], [3.846, 6.0, -10.57], [7.692, 1.224, -10.092], [3.845, 1.262, -10.054], [7.692, 10.375, -10.113], [3.846, 10.405, -10.048], [5.803, 5.725, -9.01], [1.889, 5.726, -9.01], [1.913, 1.926, -8.751], [5.778, 1.927, -8.751], [5.781, 9.64, -8.789], [1.913, 9.64, -8.79], [5.771, 7.64, -7.575], [1.922, 7.64, -7.575], [5.78, 3.895, -7.492], [1.913, 3.895, -7.492], [1.919, 0.003, -7.416], [5.772, 0.003, -7.416], [3.846, 0.001, -6.087], [3.846, 3.856, -6.129], [3.846, 7.67, -6.172], [-0.0, -0.0, -6.082], [-0.0, 3.855, -6.115], [-0.0, 7.674, -6.17], [3.846, 1.923, -4.76], [3.846, 5.77, -4.76], [3.846, 9.616, -4.76], [0.0, 1.923, -4.76], [0.0, 5.77, -4.76], [0.0, 9.616, -4.76], [5.77, 9.616, -3.4], [5.77, 1.923, -3.4], [5.77, 5.77, -3.4], [1.923, 9.616, -3.4], [1.923, 1.923, -3.4], [1.923, 5.77, -3.4], [5.77, 11.539, -2.04], [5.77, 3.846, -2.04], [5.77, 7.693, -2.04], [1.923, 11.539, -2.04], [1.923, 3.846, -2.04], [1.923, 7.693, -2.04], [0.0, 7.693, -0.68], [0.0, 0.0, -0.68], [0.0, 3.846, -0.68], [3.846, 7.693, -0.68], [3.846, 0.0, -0.68], [3.846, 3.846, -0.68], [0.0, 9.616, 0.68], [0.0, 1.923, 0.68], [0.0, 5.77, 0.68], [3.846, 9.616, 0.68], [3.846, 1.923, 0.68], [3.846, 5.77, 0.68], [1.923, 5.77, 2.04], [1.923, 9.616, 2.04], [1.923, 1.923, 2.04], [5.77, 5.77, 2.04], [5.77, 9.616, 2.04], [5.77, 1.923, 2.04], [1.923, 7.693, 3.4], [1.923, 11.539, 3.4], [1.923, 3.846, 3.4], [5.77, 7.693, 3.4], [5.77, 11.539, 3.4], [5.77, 3.846, 3.4], [3.846, 3.846, 4.76], [3.846, 7.693, 4.76], [3.846, 0.0, 4.76], [0.0, 3.846, 4.76], [0.0, 7.693, 4.76], [0.0, 0.0, 4.76], [3.845, 5.756, 6.131], [3.856, 9.621, 6.118], [3.804, 1.933, 6.14], [7.691, 5.75, 6.132], [7.682, 9.629, 6.113], [7.73, 1.933, 6.146], [1.922, 5.571, 7.45], [5.767, 5.786, 7.478], [1.919, 9.685, 7.436], [5.764, 2.034, 7.424], [5.772, 9.83, 7.482], [1.923, 1.817, 7.584], [1.848, 7.677, 8.594], [5.76, 0.27, 8.926], [1.944, 11.42, 9.013], [5.888, 7.833, 8.785], [5.752, 3.746, 9.054], [1.91, 3.595, 9.13], [5.747, 5.865, 9.824], [1.929, 5.717, 9.764], [3.81, 7.014, 9.992], [0.029, 6.883, 10.134], [7.648, -0.034, 10.23], [3.908, -0.036, 10.258], [3.838, 4.297, 10.18], [5.775, 9.779, 9.855], [7.597, 2.138, 10.493], [7.67, 4.309, 10.181], [3.893, 2.141, 10.581], [1.918, 10.313, 11.156], [1.901, 7.883, 10.95], [-0.062, 9.261, 11.085], [3.909, 9.284, 11.117], [5.754, 3.209, 11.395], [5.789, 0.309, 12.142], [1.92, 1.079, 12.27], [5.389, 5.738, 12.438], [2.198, 5.614, 12.433], [5.796, 8.819, 13.274], [7.592, 3.491, 13.358], [1.954, 8.935, 13.422], [4.38, 2.803, 13.816], [3.85, 11.233, 15.836], [3.87, 5.496, 15.897], [0.065, 11.228, 15.844], [0.03, 5.643, 15.908], [1.974, 8.439, 16.965], [1.937, 2.703, 16.809], [5.788, 8.488, 16.833], [5.831, 2.62, 16.846], [1.956, -0.109, 17.717], [1.96, 5.669, 17.763], [5.803, -0.125, 17.68], [5.791, 5.674, 17.73], [3.892, 9.834, 18.151], [3.886, 3.994, 18.119], [0.023, 9.811, 18.116], [0.028, 4.055, 18.077], [3.886, 1.034, 19.121], [3.89, 6.726, 19.266], [0.031, 0.962, 19.172], [0.014, 6.743, 19.267], [1.953, 9.839, 19.963], [1.937, 4.058, 19.95], [5.809, 9.864, 19.987], [5.817, 4.107, 19.969]]}}], "notes_on_the_results": {"notes": ["a negative interface energy may mean that the two crystals gain by reacting, or may come from where a free chemical potential was put in its range. The barrier is that of the arrangements found, and another search could give a different one"]}, "run_times": ["structure search with the learned potential PET-MAD, 6 runs (136 to 193 atoms): 538 to 978 s each on 16 vCPUs (AMD EPYC).", "r²SCAN relaxation in our DFT code (161 atoms): 240 s on 16 vCPUs (Intel Xeon).", "r²SCAN single point in our DFT code (161 atoms): 620 s on 16 vCPUs (AMD EPYC)."]}